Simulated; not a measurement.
{"formula": "CrRhAsO6", "space_group": "P-31c", "property": "plasma frequency and Fermi velocity", "method": {"name": "r²SCAN+U (U = 1 eV on Cr)", "program": "The DFT code and BoltzTraP2 26.3.1", "known_error": "In our tests on 28 metals, its plasma frequencies missed the measured ones by 13% in the median and were mostly too high, most of all in the magnets Fe and FeSn, at 1.7 and 2.6 times the measured."}, "notes": ["BoltzTraP2 interpolated the bands from 1102 irreducible k-points. The sums over the Fermi surface are at 300 K, without spin–orbit coupling. The plasma frequency is Drude's, unscreened. All electrons are taken to have one mean free path λ, which isn't calculated. Correlations that make electrons heavier are left out.", "These figures depend on the U, and this method can leave a real Mott insulator metallic.", "These are the figures of the magnetic order that is given, and can change much with that order.", "The remaining notes are on the crystal's structure and ground state.", "r²SCAN+U can choose the wrong magnetic order, or give one to a crystal that really has none."], "caution": "The crystal's structure or ground state is in some doubt; see the notes after the results.", "structure": {"cell": {"a": 4.883, "c": 8.396}, "sites": [["Cr", "2c", "1/3", "2/3", 0.25], ["Rh", "2b", 0, 0, 0], ["As", "2d", "2/3", "1/3", 0.25], ["O", "12i", 0.0148, 0.3563, 0.6306]], "relaxed_in": "r²SCAN+U (U = 1 eV on Cr)", "starting_structure": "a calculated one from the Alexandria database"}, "values": {"plasma_frequency_eV": 1.51, "rms_fermi_velocity_1e5_m_per_s": 1.5, "resistivity_times_mean_free_path_1e-16_ohm_m2": 33.2, "lowest_plasma_frequency_eV": 1.28, "highest_plasma_frequency_eV": 1.62, "resistivity_times_mean_free_path_along_best_axis_1e-16_ohm_m2": 29.4, "resistivity_times_mean_free_path_along_worst_axis_1e-16_ohm_m2": 45.0, "spin_polarisation_of_current_percent": 100}, "ground_state": {"method": "r²SCAN+U", "program": "dft", "energy_above_hull_meV_per_atom": 91, "magnetic_order": "ferromagnetic"}, "notes_on_the_results": {"notes": ["The plasma frequency is 1.62 eV in the ab plane and 1.28 along c, with a root mean square of 1.51.", "The resistivity times λ is 29.4 × 10⁻¹⁶ Ω m² in the ab plane and 45.0 along c, with a harmonic mean of 33.2.", "The mean plasma frequency is 1.51 eV for the majority spin and 0.00 eV for the minority spin, which add in squares. In these sums the two spins have 0.38 and 0.00 states per eV and atom. With one relaxation time, the current's spin polarisation is 100%, in favour of the majority spin.", "The remaining notes are on the crystal's structure and ground state.", "The Cr ions lie on a symmetry axis and, by a rough count from the net moment, may have their d level partly filled. Uniform strains that split it led to no clearly lower state, but no run started from a Jahn–Teller distortion that alternates from ion to ion. So r²SCAN+U could have missed a gap that needs such a distortion, or an order of the orbitals or charges.", "The crystal comes out as a metal with its U, which suits insulators: a U favours moments, and an order of charges or orbitals that would open a gap can be missed."]}, "run_times": {"this_property": ["r²SCAN+U single point with band energies, 8 runs (18 atoms, 600 k-points, spin-polarised): from 17 s (bands at 72 k-points) to 47 s (bands at 320 k-points) on 16 vCPUs, summing to 4.2 min.", "BoltzTraP2, band interpolation and Boltzmann transport, 4 runs (18 atoms, 8 bands): from 4 s (72 irreducible k-points) to 13 s (1,102 irreducible k-points) on 4 vCPUs (AMD EPYC), summing to 29 s.", "Together these used 69 vCPU-minutes."]}}